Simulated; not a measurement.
{"material": "amorphous SiO₂/largely crystalline HfO₂ with an oxide layer of 75% Mg and 25% Li", "family": "dipole layers between amorphous silica and largely crystalline hafnia", "design": {"dopant": "Mg", "codopant": "Li", "share": 25}, "added_cations_1e14_per_cm2": {"Li": 1.81, "Mg": 5.44}, "method": "Learned potentials made this structure. NEP89 quenched the two films, and PET-MAD relaxed them, and then, with every mass set to 25 u, melted the middle of the stack at 5000 K, held it at 3200 K for 4.5 ps, cooled it to 1400 K in 9 ps and then to 100 K, and relaxed it. r²SCAN at 500 eV (PAW, Γ point, dipole correction) then relaxed it for up to 12 steps, towards 0.12 eV/Å. Atoms tagged 0 stayed where the potentials put them, and those tagged 2 moved as one body. The undoped stacks' and crystalline oxides' values were calculated beforehand in the DFT code, with the same PAW files. A threshold shift is the vacuum step of a blank, which is the same stack with a layer of HfO₂, less this stack's.", "check_against_measurements": "This method missed its check: for six elements, differences between mean shifts were 0.32 V off, where 0.25 was allowed and predicting no change gives 0.44. That supports a large change's direction, and not its size. The other quantities are unchecked. No measured shift was compared for Li.", "limits": "There is no silicon channel, gate metal or fixed charge, and the layer was put at the interface by hand. The potentials have no explicit long-range electrostatics. PET-MAD's energies favour large dipoles more than r²SCAN's do, so it probably exaggerates differences between layers. The slab's free faces can set its gap. The melt's height is fixed by an assumed volume for each oxide, which the added thickness mostly repeats.", "note": "This is one small glass. Its step scatters from glass to glass by 0.6 to 1.2 V, depending on the layer, so only the mean of many is a prediction. A state's shares are as the DFT code divides it among the atoms, and another division would give other shares.", "zero_of_the_shifts": "The blank only adds HfO₂ to HfO₂, which should shift nothing, yet its vacuum step lies 0.26 ± 0.05 V from that of the stack with no layer, for an unknown cause. So the zero of these shifts is unsure by about that much, and those from the blank were mostly more negative than the measured ones.", "threshold_shift_of_all_cells_V": {"mean": -0.521, "standard_error": 0.086, "cells": 126, "mean_from_the_stack_with_no_layer": -0.262}, "r2SCAN": {"vacuum_step_hafnia_less_silica_eV": 1.233, "slab_gap_eV": 3.749, "highest_filled_state_shares": {"Si": 0.0, "O": 0.94, "Hf": 0.06, "Mg": 0.0, "Li": 0.0}, "lowest_empty_state_shares": {"Si": 0.11, "O": 0.52, "Hf": 0.33, "Mg": 0.03, "Li": 0.01}, "threshold_shift_V": -1.63, "largest_force_left_eV_per_angstrom": 0.056, "dopants": {"Li": {"effective_coordination_number": 3.24, "oxygen_bond_angstrom": 1.946, "share_of_its_oxygens_on_Si": 1.0, "share_of_its_oxygens_on_Hf": 0.0}, "Mg": {"effective_coordination_number": 4.35, "oxygen_bond_angstrom": 2.032, "share_of_its_oxygens_on_Si": 0.61, "share_of_its_oxygens_on_Hf": 0.61}}, "Si_O_Si_bridges": 35, "oxygens_on_one_Si": 26, "O_O_bonds": 0}, "structure_from_the_learned_potentials": {"cell_angstrom": [10.5, 10.5, 29.0], "elements": "Si O O Si Si Si Si O O Si Si O Si O O O O O O Si O O Si O O O O Si O Si O Si O O O O O O Si O O O Si O Si O Si Si O Si O Si Si O O Si O O O O O O O Si O Si O O O O O O O O O O Hf O O O O O O Hf Hf O Hf Hf Hf Hf O Hf O O Hf Hf Hf O O O O O O Hf Hf O O O O O O O Hf O O Hf O O O O O Hf O Hf O O O O O O O Hf O Hf O Hf Hf O O O Hf O Hf Hf O Mg Li Mg Mg Li Mg Mg O O O O Mg O O", "tags": "111001111100101010001101100110101000101010111000011100101001101101110101111211211211111112111211211121221121112122111221211122121221121121112211111111111111111", "positions_angstrom": [[6.826, 2.238, 17.72], [5.032, 4.722, 10.542], [7.356, 9.379, 17.018], [3.596, 3.694, 6.663], [5.059, 10.08, 8.483], [4.918, 1.729, 15.608], [0.41, 4.717, 12.943], [8.711, 10.443, 12.058], [4.1, 5.214, 15.766], [8.137, 7.394, 15.719], [6.963, 6.134, 8.25], [6.933, 4.547, 8.541], [9.571, 9.416, 11.123], [4.485, 0.013, 5.272], [1.742, 0.972, 11.735], [4.47, 0.942, 7.786], [0.203, 8.657, 11.934], [0.477, 1.61, 7.93], [4.698, 9.013, 7.335], [1.615, 8.083, 7.121], [9.601, 4.132, 13.71], [10.296, 5.91, 9.353], [4.222, 6.594, 6.615], [0.045, 4.386, 11.379], [7.719, 3.536, 10.929], [10.227, 4.294, 7.272], [6.672, 10.283, 8.649], [4.777, 8.68, 12.644], [8.152, 1.065, 14.528], [5.058, 1.201, 6.269], [6.978, 4.599, 14.209], [3.952, 9.093, 5.871], [9.902, 10.249, 9.724], [4.401, 7.62, 5.335], [2.312, 8.982, 5.912], [0.42, 6.954, 7.049], [1.626, 3.534, 13.133], [8.428, 6.353, 7.547], [4.508, 3.442, 9.722], [5.656, 6.439, 7.358], [8.886, 6.89, 17.061], [4.059, 3.789, 8.21], [9.208, 0.671, 13.414], [3.531, 2.587, 10.664], [7.18, 3.222, 9.467], [4.502, 2.638, 5.818], [7.608, 0.792, 7.75], [0.862, 3.185, 7.747], [8.03, 2.126, 8.622], [7.054, 7.536, 11.108], [8.121, 1.345, 17.392], [0.92, 5.025, 10.144], [9.959, 5.845, 7.788], [2.048, 3.235, 6.646], [8.475, 8.274, 10.696], [10.395, 0.1, 8.183], [6.758, 7.153, 9.499], [1.39, 3.783, 9.173], [3.802, 5.15, 6.014], [4.224, 9.952, 9.83], [3.67, 7.759, 11.906], [8.996, 0.065, 7.321], [8.864, 6.348, 14.642], [1.265, 1.859, 12.992], [0.916, 9.347, 7.922], [8.517, 4.764, 14.718], [5.776, 2.421, 9.597], [0.829, 6.185, 13.311], [6.688, 1.162, 6.434], [2.063, 5.914, 10.757], [2.917, 7.122, 7.53], [6.903, 6.318, 12.103], [1.385, 0.95, 19.512], [1.76, 3.271, 18.528], [9.141, 10.112, 19.17], [6.833, 0.347, 23.728], [5.352, 6.743, 19.114], [6.101, 8.712, 11.66], [8.762, 6.124, 22.088], [6.091, 2.614, 16.345], [5.958, 1.219, 18.672], [10.027, 4.083, 21.346], [10.27, 10.28, 14.245], [0.284, 3.131, 17.045], [5.406, 5.996, 14.526], [6.584, 7.048, 15.795], [2.925, 1.453, 18.267], [2.994, 8.71, 18.501], [0.261, 2.421, 20.329], [5.36, 5.924, 22.597], [9.271, 7.598, 19.931], [5.706, 2.27, 20.686], [5.03, 7.996, 14.102], [3.673, 9.515, 22.556], [7.243, 10.071, 18.888], [10.423, 6.023, 20.839], [7.699, 7.702, 21.381], [5.056, 0.176, 15.689], [3.651, 10.428, 19.562], [0.24, 1.299, 16.437], [6.745, 4.925, 23.571], [3.542, 2.324, 16.422], [0.465, 7.625, 21.852], [5.593, 9.966, 22.537], [0.053, 7.647, 17.99], [6.815, 5.919, 18.184], [7.506, 2.79, 21.638], [6.299, 6.158, 20.865], [4.681, 8.039, 17.647], [3.701, 7.74, 20.207], [2.084, 2.587, 21.472], [3.874, 5.311, 18.903], [2.837, 0.659, 21.3], [6.158, 7.994, 22.708], [6.585, 8.426, 19.782], [8.914, 10.472, 16.131], [1.906, 7.158, 17.441], [6.478, 0.379, 20.92], [4.718, 4.211, 21.574], [2.646, 10.212, 17.126], [3.606, 6.655, 23.099], [3.095, 4.215, 20.437], [1.996, 1.391, 14.329], [1.521, 10.151, 15.422], [8.641, 9.381, 21.999], [9.985, 0.915, 21.443], [7.064, 3.455, 18.748], [8.997, 2.511, 23.677], [4.251, 4.995, 13.2], [1.933, 5.75, 21.065], [4.553, 1.401, 22.124], [8.445, 4.929, 18.138], [8.903, 4.183, 16.248], [8.275, 1.04, 22.558], [0.02, 9.161, 16.594], [10.281, 9.419, 20.745], [8.399, 4.166, 22.773], [9.669, 3.148, 18.729], [1.12, 8.625, 19.352], [4.021, 2.537, 19.597], [2.556, 7.782, 21.855], [1.551, 9.714, 21.604], [3.606, 0.71, 11.218], [3.169, 3.723, 14.698], [4.638, 2.475, 14.185], [5.601, 8.882, 16.039], [7.948, 8.706, 8.908], [1.822, 7.664, 12.434], [2.747, 5.388, 17.258], [9.303, 2.987, 11.521], [6.408, 4.455, 12.08], [10.272, 8.114, 13.968], [1.754, 8.618, 14.276], [1.576, 4.237, 15.955], [4.334, 10.239, 12.735], [8.531, 8.716, 14.902], [3.817, 5.862, 11.465], [10.299, 5.645, 18.778], [10.144, 1.889, 12.818]]}, "structure_after_r2SCAN": {"cell_angstrom": [10.5, 10.5, 29.0], "elements": "Si O O Si Si Si Si O O Si Si O Si O O O O O O Si O O Si O O O O Si O Si O Si O O O O O O Si O O O Si O Si O Si Si O Si O Si Si O O Si O O O O O O O Si O Si O O O O O O O O O O Hf O O O O O O Hf Hf O Hf Hf Hf Hf O Hf O O Hf Hf Hf O O O O O O Hf Hf O O O O O O O Hf O O Hf O O O O O Hf O Hf O O O O O O O Hf O Hf O Hf Hf O O O Hf O Hf Hf O Mg Li Mg Mg Li Mg Mg O O O O Mg O O", "tags": "111001111100101010001101100110101000101010111000011100101001101101110101111211211211111112111211211121221121112122111221211122121221121121112211111111111111111", "positions_angstrom": [[7.118, 2.512, 17.715], [5.087, 4.83, 10.504], [7.658, 9.625, 17.082], [3.596, 3.694, 6.663], [5.059, 10.08, 8.483], [5.261, 1.955, 15.565], [0.697, 4.869, 12.937], [8.875, 10.529, 12.104], [4.339, 5.374, 15.772], [8.419, 7.603, 15.741], [6.963, 6.134, 8.25], [6.933, 4.547, 8.541], [9.677, 9.477, 11.154], [4.485, 0.013, 5.272], [1.962, 0.979, 11.806], [4.47, 0.942, 7.786], [0.329, 8.749, 11.97], [0.477, 1.61, 7.93], [4.698, 9.013, 7.335], [1.615, 8.083, 7.121], [9.862, 4.326, 13.719], [10.334, 5.924, 9.338], [4.222, 6.594, 6.615], [0.19, 4.562, 11.411], [7.742, 3.574, 10.957], [10.227, 4.294, 7.272], [6.672, 10.283, 8.649], [4.972, 8.792, 12.637], [8.402, 1.276, 14.515], [5.058, 1.201, 6.269], [7.259, 4.803, 14.288], [3.952, 9.093, 5.871], [9.964, 10.291, 9.735], [4.401, 7.62, 5.335], [2.312, 8.982, 5.912], [0.42, 6.954, 7.049], [1.878, 3.66, 13.054], [8.428, 6.353, 7.547], [4.523, 3.542, 9.739], [5.656, 6.439, 7.358], [9.219, 7.124, 17.059], [4.059, 3.789, 8.21], [9.435, 0.83, 13.396], [3.54, 2.728, 10.709], [7.203, 3.233, 9.5], [4.502, 2.638, 5.818], [7.608, 0.792, 7.75], [0.862, 3.185, 7.747], [8.03, 2.126, 8.622], [7.191, 7.569, 11.091], [8.414, 1.622, 17.386], [1.018, 5.086, 10.102], [9.959, 5.845, 7.788], [2.048, 3.235, 6.646], [8.603, 8.326, 10.689], [10.395, 0.1, 8.183], [6.848, 7.187, 9.485], [1.39, 3.783, 9.173], [3.802, 5.15, 6.014], [4.248, 9.978, 9.844], [3.827, 7.879, 11.939], [8.996, 0.065, 7.321], [9.156, 6.575, 14.639], [1.482, 1.991, 12.977], [0.916, 9.347, 7.922], [8.802, 4.985, 14.746], [5.77, 2.463, 9.659], [1.216, 6.303, 13.294], [6.688, 1.162, 6.434], [2.246, 5.941, 10.556], [2.917, 7.122, 7.53], [7.065, 6.357, 12.083], [1.74, 1.336, 19.521], [2.153, 3.595, 18.368], [9.449, 10.459, 19.219], [7.174, 0.676, 23.757], [5.69, 7.04, 19.144], [6.255, 8.771, 11.608], [9.103, 6.453, 22.117], [6.391, 2.879, 16.332], [6.227, 1.508, 18.66], [10.368, 4.412, 21.376], [10.526, 10.486, 14.235], [0.577, 3.333, 17.023], [5.669, 6.164, 14.569], [6.868, 7.243, 15.808], [3.296, 1.753, 18.278], [3.313, 8.989, 18.52], [0.579, 2.74, 20.387], [5.701, 6.253, 22.627], [9.62, 7.928, 19.962], [6.045, 2.597, 20.708], [5.279, 8.141, 14.092], [4.014, 9.844, 22.585], [7.557, 10.385, 18.934], [10.764, 6.347, 20.888], [8.04, 8.031, 21.411], [5.431, 0.406, 15.673], [3.96, 10.712, 19.579], [0.496, 1.508, 16.4], [7.086, 5.254, 23.601], [3.87, 2.533, 16.366], [0.806, 7.954, 21.881], [5.934, 10.295, 22.567], [0.366, 7.913, 18.033], [7.168, 6.197, 18.245], [7.847, 3.119, 21.667], [6.633, 6.482, 20.895], [5.0, 8.311, 17.668], [4.028, 8.048, 20.226], [2.425, 2.916, 21.502], [4.229, 5.592, 18.948], [3.178, 0.988, 21.329], [6.499, 8.323, 22.737], [6.918, 8.738, 19.812], [9.167, 10.714, 16.14], [2.215, 7.376, 17.523], [6.819, 0.708, 20.95], [5.059, 4.54, 21.604], [2.946, 10.493, 17.139], [3.947, 6.984, 23.129], [3.444, 4.54, 20.502], [2.249, 1.605, 14.329], [1.778, 10.389, 15.477], [8.982, 9.71, 22.028], [10.326, 1.244, 21.472], [7.392, 3.712, 18.756], [9.338, 2.84, 23.706], [4.558, 5.145, 13.186], [2.274, 6.079, 21.094], [4.894, 1.73, 22.153], [8.784, 5.192, 18.167], [9.216, 4.432, 16.267], [8.616, 1.368, 22.588], [0.282, 9.395, 16.596], [10.622, 9.746, 20.776], [8.74, 4.495, 22.802], [10.024, 3.417, 18.746], [1.426, 8.992, 19.324], [4.33, 2.832, 19.661], [2.897, 8.111, 21.885], [1.892, 10.043, 21.633], [3.802, 0.833, 11.213], [3.422, 3.88, 14.684], [4.955, 2.667, 14.129], [5.928, 9.111, 16.076], [8.024, 8.716, 8.903], [2.024, 7.938, 12.547], [3.015, 5.536, 17.326], [9.29, 3.399, 11.871], [6.391, 4.531, 12.123], [10.488, 8.369, 14.041], [1.976, 8.835, 14.327], [1.807, 4.41, 15.846], [4.572, 10.368, 12.709], [8.753, 8.944, 14.932], [3.896, 5.976, 11.482], [10.606, 5.935, 18.839], [10.36, 2.041, 12.76]]}, "run_times": ["melt and quench of 2 cells with the learned potential PET-MAD, 64 runs (159 atoms): 2,486 to 4,878 s each on 4 vCPUs (AMD EPYC, Intel Xeon).", "r²SCAN relaxation, 127 runs (159 atoms): 87 to 1,360 s each on 16 vCPUs (AMD EPYC, Intel Xeon).", "HSE06 single point, 4 runs (159 atoms): 569 to 758 s each on 16 vCPUs (Intel Xeon)."]}